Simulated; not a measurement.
{"formula": "Sr3YCr2O8", "space_group": "P1", "property": "refractive index and optical absorption", "method": {"name": "r²SCAN+U by independent particles, moved to HSE06's gap, without excitons, local fields, phonons or spin–orbit coupling", "program": "dft", "known_error": "We have no test on magnets, and in our tests on 54 other crystals with direct gaps over 1.2 eV, it missed the refractive index measured below the gap by 3% on average."}, "notes": ["HSE06 can hold up moments and open a false gap in a compound that is really a metal, as many with one d electron or a mixed valence are.", "The onsets share the error of HSE06's gap. In our tests on 44 magnetic insulators of 3d metals, HSE06 missed the measured gap, mostly an edge of absorption, by 0.7 eV on average, and was usually too wide.", "The remaining notes are on the crystal's structure and ground state.", "In our tests on oxides, the gap in r²SCAN with a U missed measured ones by 0.5 eV on average, and was about as often too wide as too narrow.", "r²SCAN+U can choose the wrong magnetic order, or give one to a crystal that really has none.", "With a U, an order of the d orbitals can distort a crystal far more than it really does."], "caution": "Some of these results are doubtful; see the notes after them.", "values": {"refractive_index_at_long_wavelengths": 2.17, "electronic_permittivity": 4.72, "refractive_index_at_589_nm": 2.91, "refractive_index_at_589_nm_by_polarisation": {"at 45° from b": 2.09, "nearly perpendicular to the ab plane": 2.25, "at 46° from b": 4.37}, "birefringence_at_long_wavelengths": 0.374, "birefringence_at_589_nm": 2.284, "abbe_number": null, "onset_of_direct_absorption_at_1_per_μm_eV": 2.09, "onset_above_band_gap_eV": 0.13, "onset_of_direct_absorption_at_10_per_μm_eV": 2.15, "direct_absorption_at_589_nm_per_μm": 4.4, "efficiency_of_an_ideal_solar_cell_0.5_μm_thick_by_direct_absorption_percent": 15.2}, "structure": {"cell": {"a": 5.42, "b": 5.421, "c": 6.686, "alpha": 66.14, "beta": 89.57, "gamma": 88.84}, "sites": [["Sr", "1a", 0, 0, 0], ["Sr", "1a", 0.0037, 0.7144, 0.5752], ["Sr", "1a", 0.5031, 0.5035, 0.9953], ["Y", "1a", 0.476, 0.1929, 0.5604], ["Cr", "1a", 0.5024, 0.858, 0.285], ["Cr", "1a", 0.9996, 0.3604, 0.2843], ["O", "1a", 0.0506, 0.1868, 0.6073], ["O", "1a", 0.2512, 0.1206, 0.2735], ["O", "1a", 0.2572, 0.5997, 0.2906], ["O", "1a", 0.4859, 0.7374, 0.6054], ["O", "1a", 0.5169, 0.0322, 0.93], ["O", "1a", 0.7458, 0.5758, 0.3173], ["O", "1a", 0.7468, 0.1077, 0.3], ["O", "1a", 0.9875, 0.5191, 0.976]], "relaxed_in": "r²SCAN+U (U = 1 eV on Cr)", "starting_structure": "a guess, made by putting other elements into a known structure and scaling its cell"}, "ground_state": {"method": "r²SCAN+U", "program": "dft", "energy_above_hull_meV_per_atom": 15, "magnetic_order": "antiferromagnetic", "kind_of_order_is_decided_in_this_method": false}, "notes_on_the_results": {"notes": ["Every transition is moved up by 1.45 eV, which makes the least direct gap 2.09 eV, as in HSE06. The band gap in HSE06 is 1.95 eV, and without phonons nothing is absorbed between the two.", "The transition across r²SCAN+U's least direct gap is forbidden or nearly so: its Kane energy 2|p|²/m is under 0.01 eV. No transition at that point up to 3.0 eV higher has a mean Kane energy of 1 eV. But absorption is strong just above that gap, so the transition across the least direct gap doesn't describe the edge.", "Some polarisation reaches 1 per μm at 2.09 eV, but from 2.60 to 3.03 eV none does, and only at 3.22 eV do they all. The first polarisation lies at 44° from b and the last at 42° from b, 86° apart. In between, the strongest absorption falls back to 0.19 per μm, at 3.00 eV.", "Up to 9 eV, the mean ε₂, smoothed, has peaks of 5.3 at 2.3 eV, 0.88 at 3.3 eV and 4.9 at 8.2 eV.", "Light of 589 nm lies above the direct gap, so the index there is the real part of a complex one, which we haven't tested and which can change fast with the wavelength. The mean index doesn't rise from 656 nm to 486, where it is 2.43 and 1.46, so it has no Abbe number.", "The mean indices, the absorption, its onsets and the efficiency are from n and k averaged over the three principal polarisations, whose permittivities are the eigenvalues of the complex tensor. The electronic permittivity is the mean of those eigenvalues in the static limit, and so needn't be the mean index squared. At 589 nm the three polarisations have indices of 2.09, 2.25 and 4.37, and coefficients 4πk/λ of 0.39, 1.8 and 11 per μm. The onsets that are given for single polarisations are for linear ones, which needn't be these. Where the polarisations differ much, a real film or powder can be far from their mean, depending on its grains' size and orientation.", "Sunlight (AM1.5G) offers 15.7 mA/cm² above the band gap of 1.95 eV, of which a film 500 nm thick on a mirror, with no reflection at its front, absorbs 10.1 by direct transitions. With only the radiative loss of a perfect absorber with that gap, a film's efficiency would be 15.2%. That is as uncertain as the absorption near the edge.", "The shift exceeds the gap that it corrects, so the strength of the absorption near the edge is uncertain. Where that absorption is strong, the index is uncertain too, even at long wavelengths. In a magnet one shift for all transitions is crude, and those within an ion's own shell, which colour many such crystals, are missing.", "The remaining notes are on the crystal's structure and ground state.", "The crystal's relaxation began in space group Amm2 with 14 atoms in the primitive cell, and didn't keep that symmetry.", "The magnetic order is undecided, since the lowest states are too close to rank with confidence.", "The gap depends on the order: in r²SCAN+U and on the same k-points, another state, with a net moment of 1.0 μB per formula unit, has a gap that is 0.07 eV wider."]}, "run_times": {"this_property": ["HSE06 single point with band energies (28 atoms, 18 k-points, bands at 9 k-points, spin-polarised): 3.7 min on 16 vCPUs (AMD EPYC).", "r²SCAN+U single point with independent-particle optics, 2 runs (28 atoms, 120 k-points, spin-polarised): 5.4 min (1 k-point for the optics, 96 empty bands) and 3.9 h (140 empty bands) on 16 vCPUs (AMD EPYC).", "Together these used 65 vCPU-hours."]}}